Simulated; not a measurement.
{"formula": "SrYAgTe3", "space_group": "P2_1/m", "property": "band gap", "method": {"name": "HSE06, without phonons or spin–orbit coupling, but for the values that name the coupling", "program": "dft", "known_error": "In our tests on 80 compounds of Cu or Ag, HSE06 missed the measured gap by 0.35 eV on average, and was usually too narrow."}, "notes": ["The change that spin–orbit coupling makes to the gap is from HSE06 made self-consistent with it.", "Coordinates of k are in the reciprocal axes of the conventional cell."], "values": {"band_gap_eV": 1.23, "gap_type": "indirect", "valence_top_at": "Γ", "conduction_bottom_at": "zone-boundary point k = (0, 0, 0.5)", "least_direct_gap_eV": 1.3, "least_direct_gap_at": "Γ", "band_gap_with_spin_orbit_eV": 1.04, "least_direct_gap_with_spin_orbit_eV": 1.11}, "structure": {"cell": {"a": 8.886, "b": 4.399, "c": 9.932, "beta": 104.15}, "sites": [["Ag", "2e", 0.0811, 0.25, 0.082], ["Sr", "2e", 0.1962, 0.25, 0.7511], ["Y", "2e", 0.6774, 0.25, 0.6661], ["Te", "2e", 0.0928, 0.25, 0.3694], ["Te", "2e", 0.5669, 0.25, 0.3434], ["Te", "2e", 0.7408, 0.25, 0.9816]], "relaxed_in": "r²SCAN+rVV10", "starting_structure": "a calculated one from the Alexandria database"}, "ground_state": {"method": "r²SCAN+rVV10", "program": "dft", "energy_above_hull_meV_per_atom": 0, "band_gap_eV": 0.87, "band_gap_with_spin_orbit_eV": 0.72, "magnetic_order": "none"}, "run_times": {"this_property": ["HSE06 single point with band energies (12 atoms, 48 k-points, bands at 2 k-points): 26 s on 32 vCPUs (AMD EPYC).", "HSE06 single point with band energies (12 atoms, 12 k-points, bands at 1 k-point): 15 s on 16 vCPUs (AMD EPYC).", "HSE06 single point (12 atoms, 48 k-points): 18 s on 32 vCPUs (AMD EPYC).", "HSE06+SOC single point with band energies (12 atoms, 12 k-points, bands at 1 k-point): 44 s on 32 vCPUs (AMD EPYC).", "Together these used 51 vCPU-minutes."]}}